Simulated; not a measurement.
{"formula": "Hf4MnSb2", "space_group": "I4/mcm", "property": "magnetic ground state among collinear orders", "method": {"name": "r²SCAN", "program": "dft", "known_error": "On metals of V to Ni other than oxides and halides in our tests, it told rightly whether a magnet has a net moment or is an antiferromagnet in 82 of 96, made strong magnets' net moments 14% too large on average, and gave moments to 13 of 22 that have no magnetic order. Its competing phases and elements may have used any of our builds. Put on one zero, their energies agreed within 0.13 meV per atom in nine of ten, but about one magnetic run in fifty ended in another state."}, "notes": ["The moments are spins alone, and a site's is that within a sphere whose radius is about 0.4 of its atom's shortest bond.", "The values with spin–orbit coupling rest on a further run, with no atom moved and the spins started along c. All the others leave it out.", "Plain r²SCAN's moments in the antiferromagnetic metals that we tested were about right where the measured ones are large, but 1 to 2 μB too high where those are about 2 μB or less. Plain r²SCAN also gives moments, small or large, to many metals that have no magnetic order."], "caution": "Some of these results are doubtful; see the notes after them.", "structure": {"cell": {"a": 10.852, "c": 5.266}, "sites": [["Hf", "16k", 0.0813, 0.1998, 0], ["Mn", "4a", 0, 0, 0.25], ["Sb", "8h", 0.145, 0.645, 0]], "relaxed_in": "r²SCAN", "starting_structure": "a calculated one, made by putting other elements into a structure from the Materials Project or the Crystallography Open Database and relaxing it with the learned potential PET-OMat"}, "values": {"magnetic_order": "antiferromagnetic", "kind_of_order_is_decided_in_this_method": true, "net_moment_μB_per_formula_unit": 0.0, "site_moments_μB": {"Hf": [0.17, -0.17], "Mn": [2.12, -2.12]}, "with_spin_orbit": {"sizes_of_spin_moments_μB": {"Hf": 0.16, "Mn": 2.11}}, "without_it_on_the_same_k_points": {"sizes_of_spin_moments_μB": {"Hf": 0.16, "Mn": 2.12}}, "list_of_orders": [{"order": "the ground state's order (spins opposed in none of the Mn–Mn pairs at 2.63 Å and all at 7.67 Å)", "energy_meV_per_magnetic_atom": -10.9}, {"order": "spins opposed in none of the Mn–Mn pairs at 2.63 Å and half at 7.67 Å", "energy_meV_per_magnetic_atom": -6.3}, {"order": "parallel spins", "energy_meV_per_magnetic_atom": 0}, {"order": "spins opposed in half of the Mn–Mn pairs at 2.63 Å and half at 7.67 Å", "energy_meV_per_magnetic_atom": 147}, {"order": "spins opposed in all of the Mn–Mn pairs at 2.63 Å and none at 7.67 Å", "energy_meV_per_magnetic_atom": 207}]}, "ground_state": {"method": "r²SCAN", "program": "dft", "energy_above_hull_meV_per_atom": 13}, "notes_on_the_results": {"notes": ["By their coarse meshes of k-points, the list's energies can be several meV off.", "Spins are parallel out to 5.27 Å, and opposed in all of the Mn–Mn pairs at 7.67 Å and in none at 7.90 Å. The spins form alternating (100) layers, 5.4 Å apart.", "This is the lowest state found from 13 collinear starts. The list's distances and energies, per Mn, are from rougher runs with fewer k-points, on the structure relaxed from parallel spins. With the full k-points, and relaxed only where that promised a gain, this state lies 9.5 meV per Mn below parallel spins. Relaxing this order promised next to no gain, so its structure is the one to which the parallel start relaxed. The list leaves out further states, from +216 up."]}}